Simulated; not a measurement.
{"formula": "Pd5Bi4", "space_group": "C2/m", "property": "Bader charges", "method": {"name": "r²SCAN, with Bader's analysis of the density", "program": "our DFT code", "known_error": "In our tests on over 100 crystals, our DFT code's and VASP's mean charges of an element differed by 0.01 e in the median, and by about 0.3 e at most, in perchlorates, where our DFT code's match a calculation with all the electrons."}, "notes": ["Sites are numbered by element in the order of the structure's list, and are given only where an element's atoms differ by 0.05 e or more.", "A Bader charge is not an oxidation state: in a salt it's usually smaller, and in an alloy it also counts how the atoms share the space.", "Our own script averages the atoms' charges, and gives any maximum of the density on a bond between two like atoms of a non-metal or metalloid to those atoms.", "Electrons between the atoms, as in an electride, count as an atom's unless the density has a maximum there.", "The values leave out spin–orbit coupling."], "values": {"mean_charges_e": {"Pd": -0.37, "Bi": 0.46}, "charges_of_unlike_sites_e": {"Pd1": -0.3, "Pd2": -0.41, "Pd3": -0.37}, "mean_basin_volumes_Å3": {"Pd": 18.7, "Bi": 23.5}}, "structure": {"cell": {"a": 10.488, "b": 3.783, "c": 10.492, "beta": 115.8}, "sites": [["Pd", "2a", 0, 0, 0], ["Pd", "4i", 0.3643, 0, 0.3849], ["Pd", "4i", 0.4384, 0, 0.1576], ["Bi", "4i", 0.0919, 0, 0.3856], ["Bi", "4i", 0.2778, 0, 0.8501]], "relaxed_in": "r²SCAN", "starting_structure": "a calculated one from the Open Quantum Materials Database"}, "ground_state": {"method": "r²SCAN", "program": "our DFT code", "energy_above_hull_meV_per_atom": 73, "magnetic_order": "none"}, "run_times": {"this_property": ["Our DFT code, r²SCAN single point with Bader charges (9 atoms, 480 k-points): 19 s on 16 vCPUs (AMD EPYC)."]}}